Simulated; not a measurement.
{"formula": "HfZrNi2Sn2", "space_group": "Pm", "property": "orbital make-up of the electronic states", "method": {"name": "r²SCAN, with Löwdin's projections of the states", "program": "our DFT code", "known_error": "In our tests on 61 crystals, our DFT code and VASP agreed within 0.05 eV on a centre and 1 point on a share nine times in ten, but another choice of orbitals often changes a share by 10 to 60% of itself, and typically moves a centre by 0.1 eV, or by 0.3 for an early metal's d and 0.7 for a metal's p."}, "notes": ["Our DFT code projects the states on free atoms' orbitals, made orthogonal by Löwdin's method, and our own script averages over energy, so counts and shares are approximate.", "A shell's centre is the mean energy of the middle 80% of its filled states, over all its element's atoms, and its marks are the means around their 10% and 90% points. Its count includes its share of the bonds, so a formally empty shell has one too.", "Energies are from the valence-band top, and states are counted down to −12 eV, or −17 for Hf 5d, Zr 4d, Sn 5s and Sn 5p. A shell may have gaps between its marks, so its centre is a mean and needn't be a level. Weight in a distant band can pull a mark far out, and the centre too.", "The shares of the highest filled and the lowest empty state are means over any states that are degenerate with them. Those within 0.3 eV can differ, since a flatter band nearby can outweigh that state.", "The rest of the states lies in shells that aren't named, such as most elements' outer s, or in no orbital, as between the atoms. Most metals' empty p shells aren't projected on, so their neighbours' counts and shares take in part of that weight.", "These states are calculated without spin–orbit coupling, which would split Hf 5d and Sn 5p.", "The remaining notes are on the crystal's structure and ground state.", "In an intermetallic compound, boride, carbide or silicide of a transition metal, the gap in r²SCAN can be too wide as well as too narrow."], "structure": {"cell": {"a": 8.62, "b": 4.31, "c": 12.93, "beta": 109.47}, "sites": [["Hf", "1a", 0, 0, 0], ["Hf", "1a", 0.2501, 0, 0.5], ["Hf", "1a", 0.5, 0, 0.9996], ["Hf", "1b", 0.125, 0.5, 0.75], ["Zr", "1a", 0.7498, 0, 0.4998], ["Zr", "1b", 0.375, 0.5, 0.2497], ["Zr", "1b", 0.6251, 0.5, 0.7498], ["Zr", "1b", 0.875, 0.5, 0.25], ["Ni", "1a", 0.0639, 0, 0.6256], ["Ni", "1a", 0.3117, 0, 0.1236], ["Ni", "1a", 0.5614, 0, 0.6247], ["Ni", "1a", 0.8121, 0, 0.1237], ["Ni", "1b", 0.1877, 0.5, 0.3757], ["Ni", "1b", 0.4367, 0.5, 0.8753], ["Ni", "1b", 0.6876, 0.5, 0.3749], ["Ni", "1b", 0.9388, 0.5, 0.8754], ["Sn", "1a", 0.125, 0, 0.2499], ["Sn", "1a", 0.374, 0, 0.7502], ["Sn", "1a", 0.6244, 0, 0.2489], ["Sn", "1a", 0.8766, 0, 0.7506], ["Sn", "1b", 0.0017, 0.5, 0.5009], ["Sn", "1b", 0.2497, 0.5, 0.9992], ["Sn", "1b", 0.4988, 0.5, 0.4999], ["Sn", "1b", 0.7498, 0.5, 0.9996]], "relaxed_in": "r²SCAN", "starting_structure": "a calculated one from the Open Quantum Materials Database"}, "values": {"filled_shells": {"Hf 5d": {"electrons_per_atom": 3.1, "centre_eV": -2.08, "lower_mark_eV": -5.8, "upper_mark_eV": -0.5}, "Zr 4d": {"electrons_per_atom": 3.1, "centre_eV": -1.95, "lower_mark_eV": -5.3, "upper_mark_eV": -0.5}, "Ni 3d": {"electrons_per_atom": 8.8, "centre_eV": -2.04, "lower_mark_eV": -3.0, "upper_mark_eV": -1.1}, "Sn 5s": {"electrons_per_atom": 1.3, "centre_eV": -7.73, "lower_mark_eV": -8.9, "upper_mark_eV": -4.5}, "Sn 5p": {"electrons_per_atom": 3.1, "centre_eV": -2.56, "lower_mark_eV": -4.6, "upper_mark_eV": -0.7}}, "shares_within_0.3_eV_of_the_valence_band_top_percent": {"Hf 5d": 38, "Zr 4d": 37, "Sn 5p": 13, "Ni 3d": 6, "the rest": 6}, "shares_within_0.3_eV_of_the_conduction_band_bottom_percent": {"Ni 3d": 37, "Zr 4d": 24, "Hf 5d": 20, "Sn 5p": 16, "the rest": 3}, "shares_of_the_highest_filled_state_percent": {"Zr 4d": 43, "Hf 5d": 43, "Sn 5p": 5, "Ni 3d": 1, "the rest": 7}, "shares_of_the_lowest_empty_state_percent": {"Ni 3d": 42, "Zr 4d": 22, "Hf 5d": 19, "Sn 5p": 15, "the rest": 2}}, "ground_state": {"method": "r²SCAN", "program": "our DFT code", "energy_above_hull_meV_per_atom": 0, "magnetic_order": "none"}, "run_times": {"this_property": ["Our DFT code, r²SCAN single point with density of states (24 atoms, 84 k-points, 455-point k-mesh for the density of states): 3.6 min on 16 vCPUs (AMD EPYC)."]}}